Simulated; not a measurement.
{"capacitor": "A film of wurtzite Al₀.₈₆Sc₀.₁₄N (0001), 8 cation planes thick, at the polar bulk's lattice, between N-ended MoN(0001) electrodes", "model": "It's a periodic stack at 0 K, which starts as one domain with abrupt, coherent interfaces, though the search may move their outermost anions. One slab of the electrode joins the film's top to the next image's bottom, which shorts the capacitor. The cell's area is 60.9 Å², each plane has 7 of the film's cations, and the electrodes are strained onto it. The alloy is one ordered arrangement, with the same composition in every layer, and its rarer cations in zigzag chains of neighbours across the film, so its gap can differ from a random alloy's. Unless a change is named, the film starts stoichiometric, in whole bilayers. Polarisation is counted from the flat, layered form's, so it points to the metal-polar face.", "method": "Plane-wave PAW DFT in VASP 6.6.1 at 520 eV, with 4 irreducible k-points, Gaussian smearing of 0.15 eV and no spin. For each face the learned potential PET-MAD proposed structures, from a basin-hopping search of the registry and the outermost atoms' places, at one orientation of the electrode. Where it found several low ones, they were ranked by three DFT steps each, in a film of 6 cation planes whose middle was held as in the bulk. The whole stack's atoms and its third cell vector were then relaxed in r²SCAN+rVV10, with PET-MAD proposing the steps. Every other method is a single point on that structure. A barrier is the distance from the Fermi level to the film's band edge, extrapolated to its outermost cations along the straight line of the electrostatic potential at its middle's atoms, whose slope is the field. In a polar (001) fluorite that line is fitted with a tail from each face, which falls to 31% a plane, so its field is the one that the middle would have without the faces' distortions. r²SCAN+rVV10's edges are those of a crystal that repeats the film's middle, on a Γ-centred mesh and without spin–orbit coupling. Each other method's edges are those, moved by its difference from r²SCAN+rVV10 in the bulk. r²SCAN+rVV10, PBEsol, LDA and RPBE, whose gaps are too small, are each self-consistent in the whole stack, as is TASK, whose gap is wider. The values with HSE06's edges keep r²SCAN+rVV10's potential and Fermi level in the stack. The polarisation is the Berry phase of the crystal that repeats the middle, and the displacement field adds the electrons' response to the film's field, by PBEsol's optical permittivity. A layer's offset is null where it lacks a fifth or more of the bulk's anions. A contact is a pair within 1.2 times the sum of its covalent radii, and isn't a bond where anions lie between two metals.", "known_errors": "These ideal interfaces miss our marks against measured ones, which are rough, oxidised and full of defects. Our 52 barriers with HSE06's edges are a mean of 0.6 eV (28%) off, counting three that we couldn't calculate as wholly wrong, and their changes between electrodes 0.47 eV (94%), with 71% of signs right. In GaN the Fermi level always came out too near the valence band, by up to 1.2 eV. In our own tests, HSE06 in the whole stack differed from its edges alone by a mean of 0.15 eV, and by up to 0.7 (25%). An electrode twice as thick moved two stacks' barriers by up to 0.07 eV (3%), and Quantum ESPRESSO matched VASP's PBEsol barriers to a mean of 0.01 eV (under 1%). The barriers' changes on switching also miss our mark. Eight are a mean of 0.7 eV (130%) from measured ones, which is worse than guessing no change. SrRuO₃'s screening length on BaTiO₃ is 2.1 and 3.4 times two measured ones. An electrode twice as thick moved two stacks' changes by 0.05 eV (14 and 10%). Faces of nearly the same energy can have very different barriers, and the search can miss a lower one. Between HfO₂, Hf₀.₅Zr₀.₅O₂ and ZrO₂ on one electrode, beyond the usual shift between those films, 30% of the barriers differed by over 0.25 eV (14% of their mean), and the worst by 2.5 eV, which can reverse the change on switching. So such a difference may come from the face that was found, and not from the film or electrode.", "numerical_checks": "The relaxation took 7 DFT points, and left a largest force of 0.026 eV/Å. A single point with spin ended with moments of up to 0.43 µB, on N, and an energy 0.181 eV a cell lower. A finer k-mesh moves PBEsol's barriers by up to 0.016 eV (0.5% of its gap), and the voltage across the film from 0.675 to 0.693 V (by 3%). Spin moves r²SCAN+rVV10's barriers by up to 0.192 eV (4.9% of its gap), and the voltage across the film from 0.734 to 0.920 V (by 25%).", "doubts": ["Some of these results are doubtful; see the notes after them."], "the_film's_bulk": {"lattice": "stress-free", "atoms_in_its_cell": 28, "that_cell's_r²SCAN+rVV10_edges_A": [8.374, 8.395, 4.972], "angles_deg": [90.0, 90.0, 120.0], "gaps_eV": {"r²SCAN+rVV10": 3.91, "PBEsol": 3.4, "LDA": 3.35, "RPBE": 3.53, "TASK": 4.55, "HSE06": 4.85}, "the_polar_phase's_r²SCAN+rVV10_polarisation_across_the_film_uC_per_cm2": 123.4, "its_PBEsol_optical_permittivity": 5.12}, "the_electrodes": {"crystal": "NiAs-type MoN", "face": "N-ended MoN(0001)", "r²SCAN+rVV10_bulk_a_b_c_A": [2.852, 2.852, 5.681], "principal_strains_to_fit_the_film_percent": [-1.9, -2.2], "atomic_planes": 7, "atoms_in_its_first_plane": {"N": 9}}, "on_switching": {"about": "The downward state is the upward one inverted. Each polarity has its own lowest interfaces, so these include any change in their bonding or registry, which a real electrode may not follow. The effective screening length is ε₀ times the barrier's change over the displacement field's, and is negative where that bonding outweighs the imperfect screening.", "either_electrode": {"electron_barrier_with_the_polarisation_pointing_away_less_towards_it_eV": {"r²SCAN+rVV10": -0.73, "PBEsol": -0.68, "LDA": -0.66, "RPBE": -0.68, "TASK": -0.83, "the_methods_agree_in_sign": "yes", "PBEsol_on_a_finer_k-mesh": -0.69, "r²SCAN+rVV10_with_spin": -0.92}, "r²SCAN+rVV10_effective_screening_length_A": -0.025}}, "polarised_upwards": {"outcome": "It stays polar, with 102% of the bulk's polarisation across its middle.", "between_the_outermost_cation_planes_A": 17.5, "barriers_at_the_bottom_and_top_eV": {"HSE06's edges on r²SCAN+rVV10's line-up": {"for_electrons": [3.06, 3.79], "for_holes": [1.8, 1.07]}, "r²SCAN+rVV10": {"for_electrons": [2.74, 3.47], "for_holes": [1.19, 0.45]}, "PBEsol": {"for_electrons": [2.34, 3.01], "for_holes": [1.07, 0.4]}, "LDA": {"for_electrons": [2.31, 2.97], "for_holes": [1.05, 0.39]}, "RPBE": {"for_electrons": [2.45, 3.13], "for_holes": [1.1, 0.42]}, "TASK": {"for_electrons": [3.26, 4.08], "for_holes": [1.31, 0.48]}, "PBEsol_on_a_finer_k-mesh": {"for_electrons": [2.34, 3.03], "for_holes": [1.08, 0.38]}, "r²SCAN+rVV10_with_spin": {"for_electrons": [2.54, 3.46], "for_holes": [1.38, 0.46]}}, "upward_field_in_the_film_MV_per_cm": {"r²SCAN+rVV10": 4.2, "PBEsol": 3.9, "LDA": 3.8, "RPBE": 3.9, "TASK": 4.7}, "r²SCAN+rVV10_in_the_middle": {"upward_polarisation_of_its_structure_at_no_field_uC_per_cm2": 125.7, "upward_displacement_field_uC_per_cm2": 127.6, "strain_across_the_film_percent": 0.2}, "r²SCAN+rVV10_cation_planes_from_the_bottom": {"height_A": [0.0, 2.49, 5.0, 7.49, 9.98, 12.47, 14.96, 17.5], "cations'_offset_above_their_layer's_anions_A": [0.46, 0.57, 0.57, 0.57, 0.57, 0.57, 0.57, 0.62], "that_offset_in_the_bulk_A": [0.56, 0.56, 0.56, 0.56, 0.56, 0.56, 0.56, 0.56], "states_at_the_Fermi_level_per_eV_and_cation": [0.0072, 0.011, 0.0014, 0.0002, 0.00016, 0.00029, 0.0025, 0.0031], "cations'_mean_Bader_charge_e": [2.32, 2.32, 2.32, 2.32, 2.32, 2.32, 2.32, 2.34]}, "r²SCAN+rVV10_interfaces": {"bottom": {"outermost_cations_to_the_electrode's_first_plane_A": 2.08, "that_plane's_buckling_A": 0.17, "outermost_non-metals'_heights_beyond_those_cations_A": {"N": [-0.12, 0.03, 0.63, 0.64, 0.66, 0.66, 0.7]}, "contacts_from_the_film_to_the_electrode": [{"pair": "N–N", "per_nm2": 8.2, "shortest_and_mean_A": [1.4, 1.41]}, {"pair": "Al–N", "per_nm2": 3.3, "shortest_and_mean_A": [1.98, 2.02]}, {"pair": "Sc–N", "per_nm2": 1.6, "shortest_and_mean_A": [2.14, 2.14]}, {"pair": "Sc–Mo", "per_nm2": 4.9, "shortest_and_mean_A": [3.4, 3.68]}], "Bader_charge_of_the_electrode's_nearer_half_e_per_nm2": -2.62, "outermost_non-metals'_mean_Bader_charges_e": {"N": -1.57}, "search": "PET-MAD relaxed 192 structures, and DFT tried 4. In J/m² over the chosen one they had 0.00, 0.24, 0.70, 0.42 in r²SCAN+rVV10, roughly, and 0.00, 0.09, 0.14, 0.19 on PET-MAD."}, "top": {"outermost_cations_to_the_electrode's_first_plane_A": 1.83, "that_plane's_buckling_A": 0.11, "outermost_non-metals'_heights_beyond_those_cations_A": {"N": [-0.64, -0.64, -0.64, -0.64, -0.61, -0.61, -0.54]}, "contacts_from_the_film_to_the_electrode": [{"pair": "Al–N", "per_nm2": 9.9, "shortest_and_mean_A": [1.96, 2.02]}, {"pair": "Sc–N", "per_nm2": 4.9, "shortest_and_mean_A": [2.29, 2.29]}, {"pair": "Al–Mo", "per_nm2": 4.9, "shortest_and_mean_A": [3.16, 3.16]}, {"pair": "Sc–Mo", "per_nm2": 4.9, "shortest_and_mean_A": [3.31, 3.31]}], "Bader_charge_of_the_electrode's_nearer_half_e_per_nm2": -7.01, "outermost_non-metals'_mean_Bader_charges_e": {"N": -2.27}, "search": "PET-MAD relaxed 192 structures, and DFT tried 2. In J/m² over the chosen one they had 0.00, 0.45 in r²SCAN+rVV10, roughly, and 0.00, 0.25 on PET-MAD."}}, "r²SCAN+rVV10_structure": {"formula": "N92Sc8Al48Mo27", "cell_A": [[8.374, 0.0, 0.0], [-4.201, 7.268, 0.0], [-1.348, -4.079, 29.728]], "only_these_atoms_are_printed": "those from 0.7 Å inside the outermost cations' planes to 3.7 Å outside", "atoms_x_y_z_A": "Mo -1.14 5.21 -3.42; Mo 4.45 5.25 -3.40; Mo 1.64 0.38 -3.40; Mo 7.20 0.35 -3.37; Mo 3.02 2.83 -3.36; Mo 4.39 0.37 -3.36; Mo 1.61 5.21 -3.36; Mo 0.24 2.78 -3.35; Mo 5.81 2.79 -3.34; N -3.94 6.83 -2.18; N 0.23 4.40 -2.16; N 1.67 1.99 -2.12; N -1.17 6.79 -2.12; N -2.44 4.42 -2.05; N 3.09 4.56 -2.04; N 4.34 2.06 -2.03; N 1.49 6.78 -2.02; N 7.15 1.90 -2.02; N 3.29 4.91 -0.70; N -2.15 4.50 -0.66; N 1.18 6.67 -0.66; N 7.02 1.70 -0.64; N 4.10 2.19 -0.63; Al -1.42 6.27 -0.22; Sc 3.90 7.11 -0.13; Al 2.13 2.03 -0.13; N 0.96 3.43 -0.03; Al 4.60 3.93 0.10; Al 5.37 1.07 0.11; N 1.60 0.31 0.12; Al -0.79 3.28 0.13; Al 1.64 5.05 0.15; N -0.73 3.08 16.86; N 1.66 5.16 16.86; N 5.24 1.02 16.86; N 4.68 4.13 16.86; N 2.30 2.21 16.89; N -1.20 6.10 16.90; N 3.90 7.19 16.96; Al -1.92 4.45 17.43; Al 4.10 2.41 17.43; Al 7.02 1.39 17.44; Al 3.41 5.41 17.49; Al 1.02 3.51 17.50; Al 0.57 6.55 17.50; Sc 1.69 0.33 17.74; N 0.31 4.32 19.29; N 3.10 4.43 19.29; N 1.62 6.79 19.29; N 4.42 2.01 19.32; N -2.44 4.39 19.32; N 7.24 1.88 19.33; N 1.64 1.93 19.38; N -1.12 6.84 19.39; N -3.87 6.78 19.40; Mo -1.10 3.54 20.58; Mo 1.69 3.56 20.58; Mo 4.48 3.60 20.58; Mo 5.84 1.14 20.58; Mo 0.27 5.98 20.59; Mo 3.06 6.00 20.59; Mo 3.07 1.17 20.63; Mo -2.49 5.99 20.64; Mo 0.27 1.12 20.64"}}, "notes_on_the_results": {"doubts": ["In this stack, the bottom electrode's plane 1, counted from the film, slid over the next by 1.6 Å, out of its crystal's stacking.", "In this stack, the top electrode's plane 1, counted from the film, slid over the next by 1.6 Å, out of its crystal's stacking.", "In this stack, spin moves r²SCAN+rVV10's barriers by up to 0.192 eV (4.9% of its gap), and the voltage across the film from 0.734 to 0.920 V (by 25%)."]}, "run_times": ["r²SCAN+rVV10 relaxation of the film's bulk crystal in VASP (28 atoms): 7,406 s on 32 vCPUs (AMD EPYC).", "r²SCAN+rVV10, PBEsol, LDA, RPBE, TASK band edges of the film's bulk crystal in VASP (28 atoms): 233 s on 32 vCPUs (AMD EPYC).", "HSE06 band edges of the film's bulk crystal in VASP (28 atoms): 884 s on 32 vCPUs (AMD EPYC).", "r²SCAN+rVV10 Berry phases and PBEsol optical permittivity of the film's bulk crystal in VASP (28 atoms): 1,209 s on 32 vCPUs (AMD EPYC).", "r²SCAN+rVV10 relaxation of an electrode's bulk crystal in VASP (4 atoms): 337 s on 16 vCPUs (Intel Xeon).", "search for an interface's structure with the learned potential PET-MAD, 2 runs (119 atoms): 517 to 663 s each on 32 vCPUs (AMD EPYC).", "first relaxation of a capacitor with the learned potential PET-MAD, 6 runs (147 to 175 atoms): 15 to 26 s each on 8 vCPUs (AMD EPYC, Intel Xeon).", "r²SCAN+rVV10 relaxation of a capacitor in VASP, with steps from PET-MAD, 6 runs (147 to 175 atoms): 1,748 to 4,146 s each on 32 vCPUs (AMD EPYC, Intel Xeon).", "r²SCAN+rVV10 single point of a capacitor in VASP, with Bader charges by critic2 (175 atoms): 1,091 s on 32 vCPUs (Intel Xeon).", "PBEsol, LDA, RPBE single points of a capacitor in VASP (175 atoms): 1,423 s on 32 vCPUs (Intel Xeon).", "PBEsol single point of a capacitor in VASP (175 atoms): 930 s on 32 vCPUs (AMD EPYC).", "r²SCAN+rVV10 single point of a capacitor with spin in VASP (175 atoms): 2,919 s on 32 vCPUs (Intel Xeon).", "TASK single point of a capacitor in VASP (175 atoms): 2,102 s on 32 vCPUs (Intel Xeon).", "r²SCAN+rVV10 band edges and Berry phase of a crystal that repeats the film's middle in VASP (28 atoms): 187 s on 32 vCPUs (AMD EPYC)."]}